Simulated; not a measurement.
{"formula": "Ti3Fe2Ga", "space_group": "P4/mmm", "property": "electric field gradients and quadrupole couplings", "method": {"name": "r²SCAN", "program": "dft", "known_error": "In our tests on 74 crystals, none a known magnet or with a U, 83 quadrupole couplings lay typically 10% from the measured ones, but small ones can be far off, and in four salts with nearly degenerate d orbitals Fe's Mössbauer splittings were mostly 1.6 to 3 times too large."}, "notes": ["The gradients are for atoms at rest. Vzz is the tensor's principal value of largest size. A coupling is the size of eQVzz/h, for the isotope's tabulated quadrupole moment Q (Stone, IAEA, INDC(NDS)-0833, 2021). A site's number counts its element's sites in the structure's order.", "The gradients are those of the magnetic state, whose order, uneven filling of the orbitals or slight distortion can give a site a gradient or an asymmetry that the structure's symmetry forbids. Where it makes a site's atoms differ, the largest is given. An NQR line leaves out the hyperfine field of that order, which would split it.", "The remaining notes are on the crystal's structure and ground state.", "r²SCAN puts the magnetic metals Cr, Fe and Co too low in energy beside many of their compounds, so one that has been made can seem unstable, most of all where that element is among its competing phases.", "r²SCAN can give a metal moments that are too large, or that the real one lacks, and can choose the wrong order."], "caution": "Some of these results are doubtful; see the notes after them.", "values": {"sites": {"Ti1": {"Vzz_1e21_V_per_m2": -0.97, "asymmetry": 0.0, "isotope": "49Ti", "quadrupole_coupling_size_MHz": 5.8, "highest_NQR_line_MHz": 1.24}, "Ti2": {"Vzz_1e21_V_per_m2": 0.73, "asymmetry": 0.0, "isotope": "49Ti", "quadrupole_coupling_size_MHz": 4.37, "highest_NQR_line_MHz": 0.937}, "Fe": {"Vzz_1e21_V_per_m2": null}, "Ga": {"Vzz_1e21_V_per_m2": -2.99, "asymmetry": 0.0, "Vzz_axis": "along c (towards a neighbouring Fe)", "isotope": "69Ga", "quadrupole_coupling_size_MHz": 12.4, "highest_NQR_line_MHz": 6.18}}}, "structure": {"cell": {"a": 3.062, "c": 9.076}, "sites": [["Ti", "1a", 0, 0, 0], ["Ti", "2g", 0, 0, 0.3174], ["Fe", "2h", 0.5, 0.5, 0.1686], ["Ga", "1d", 0.5, 0.5, 0.5]], "relaxed_in": "r²SCAN", "starting_structure": "a calculated one from the Alexandria database"}, "ground_state": {"method": "r²SCAN", "program": "dft", "energy_above_hull_meV_per_atom": 24, "magnetic_order": "antiferromagnetic", "kind_of_order_is_decided_in_this_method": false}, "notes_on_the_results": {"notes": ["In 10²¹ V/m², Vzz comes out as +0.15 (asymmetry 0.00) at Fe. That isn't given as a value, since it changes much with the k-points.", "By Löwdin's projections, Ga's p orbital along the axis of Vzz holds 1.02 electrons, and the two across it 0.86 each on average. These counts move charge from anions to cations, so they compare only between sites with like neighbours, and to about 0.03 electron. In our tests an imbalance of under 0.2 electron followed the gradient poorly.", "At Ti1 and Ti2, a coarser mesh of k-points may change the gradient by up to a quarter, or by 0.04 × 10²¹ V/m² where it is small.", "The remaining notes are on the crystal's structure and ground state.", "The magnetic order is undecided, since the lowest states are too close to rank with confidence."]}, "run_times": {"this_property": ["r²SCAN single point with electric field gradients, 2 runs (12 atoms, spin-polarised): 32 s (512 k-points) and 63 s (1,156 k-points) on 16 vCPUs (AMD EPYC).", "r²SCAN single point (12 atoms, 512 k-points, spin-polarised): 36 s on 16 vCPUs (AMD EPYC).", "Together these used 35 vCPU-minutes."]}}